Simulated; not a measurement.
{"material": "amorphous Ge₁₇S₈₃", "nominal_atomic_percent": {"Ge": 17.0, "S": 83.0}, "how_its_cells_were_made": "A learned potential (a NEP) cooled 6 melts of about 100 atoms (starting temperature 1200 K) at 0.7 K/ps, under 0.3 GPa, and another, PET-MAD, annealed them. VASP, in r²SCAN+rVV10 without spin, then relaxed each glass's atoms and volume at 0 K. The melts were cooled under a load, which was chosen to bring six trial glasses near their measured densities. So fast a quench leaves more disorder than a real glass has, and the composition may really crystallise or unmix.", "cell": "Number 1 of 6. One cell's values scatter about the glass's.", "atoms_in_the_cell": {"Ge": 17, "S": 83}, "structure": {"method": "A learned potential's quench, last relaxed in r²SCAN+rVV10 by our DFT code.", "cubic_cell_side_angstrom": 14.057, "positions_angstrom": {"Ge": [[9.75, 5.01, 13.01], [10.41, 0.08, 12.28], [7.63, 14.03, 7.74], [4.09, 0.77, 3.85], [3.31, 9.03, 4.73], [1.76, 6.89, 11.78], [0.62, 8.47, 5.86], [6.0, 10.01, 2.85], [11.28, 6.48, 10.44], [1.1, 2.34, 8.29], [7.69, 2.31, 12.8], [3.68, 4.91, 1.06], [10.41, 2.13, 0.88], [9.67, 2.64, 6.62], [0.05, 4.65, 9.74], [9.41, 10.33, 3.1], [7.71, 0.7, 4.27]], "S": [[1.82, 7.14, 2.72], [7.57, 4.54, 12.85], [7.77, 4.02, 9.18], [4.54, 3.38, 12.11], [5.22, 4.77, 4.2], [9.73, 0.74, 7.75], [1.7, 11.04, 12.85], [3.19, 7.41, 9.06], [7.0, 10.76, 11.64], [11.76, 3.08, 5.94], [5.6, 1.62, 12.41], [9.66, 7.79, 9.59], [2.24, 7.64, 13.82], [3.79, 6.61, 10.9], [12.72, 9.96, 2.6], [4.8, 10.2, 8.51], [1.99, 5.1, 2.54], [7.6, 11.52, 2.55], [12.81, 6.23, 8.84], [13.54, 6.64, 5.18], [6.95, 13.27, 5.76], [1.33, 10.03, 4.42], [6.05, 0.66, 2.76], [4.18, 12.14, 8.62], [4.96, 11.89, 14.03], [6.15, 1.17, 8.93], [3.02, 9.41, 9.35], [0.93, 12.43, 8.18], [7.79, 12.05, 8.76], [13.53, 9.45, 7.52], [0.44, 8.57, 10.93], [2.08, 1.24, 11.29], [13.29, 2.58, 9.5], [2.8, 12.46, 7.14], [9.12, 4.54, 7.7], [0.16, 9.64, 12.66], [4.28, 1.91, 5.8], [10.65, 4.35, 0.88], [10.85, 1.52, 3.01], [9.79, 7.26, 13.03], [2.86, 12.94, 4.06], [3.7, 3.78, 5.12], [7.01, 7.98, 3.1], [1.17, 0.8, 2.26], [5.02, 10.97, 12.19], [5.11, 10.28, 4.93], [13.63, 11.46, 7.04], [11.87, 1.27, 13.47], [10.34, 7.91, 7.6], [11.82, 7.31, 4.29], [8.05, 2.74, 5.06], [2.64, 7.58, 6.27], [5.46, 4.14, 2.23], [10.68, 11.21, 10.77], [4.13, 6.84, 14.04], [7.55, 12.54, 10.8], [4.38, 10.39, 1.29], [10.0, 10.68, 5.23], [3.06, 3.44, 13.51], [8.92, 8.26, 2.39], [10.75, 4.41, 11.1], [0.43, 14.01, 11.51], [0.62, 1.66, 6.15], [9.44, 12.49, 13.46], [8.72, 7.89, 6.4], [9.64, 13.96, 3.33], [2.94, 1.87, 2.25], [12.39, 7.93, 2.39], [1.78, 4.49, 8.35], [8.33, 1.39, 0.66], [0.5, 5.04, 11.87], [11.57, 13.09, 10.65], [2.62, 1.0, 9.34], [0.76, 12.84, 13.16], [1.98, 12.98, 2.18], [11.74, 7.52, 12.39], [8.32, 9.92, 6.13], [12.72, 1.2, 6.24], [6.14, 3.13, 8.31], [11.11, 10.98, 1.79], [3.75, 7.81, 2.94], [10.69, 10.95, 12.78], [9.02, 1.49, 11.21]]}}, "density": {"method": "The volume that VASP's r²SCAN+rVV10 gave after the learned potential's quench.", "known_error": "It was about 4% under the measured density in 32 chalcogenide glasses and films.", "g_per_cm3": 2.33}, "thermal_conductivity": {"method": "Calculated by the harmonic theory of Allen and Feldman, in r²SCAN+rVV10 without spin, by our plane-wave PAW DFT code. That relaxed the cell's atoms again at its volume, to 0.003 eV/Å, and found its force constants by perturbation theory, at 300 eV and Γ. They were interpolated to 4×4×4 wavevectors, with the long-ranged forces of the Born charges. A mode's diffusivity sums its couplings to the others by the heat flux, and we gave that sum's delta function a Gaussian's standard deviation of 0.65 meV, which is four spacings of the lower half of the modes. The modes have Bose–Einstein statistics, and the structure is frozen at every temperature. Anharmonicity, the long free paths of sound waves, any electrons' heat and a film's interfaces are left out.", "known_error": "It usually reads low, and it failed its check on changes. For about 35 chalcogenide glasses and films at room temperature, it gave a median of about 0.75 of the measured value, and 0.6 to 1.15 for eight in ten. Most bulk selenides read about 0.7, as did Ge₂Sb₂Te₅, the best-measured film, while one laboratory's films and two Te-rich glasses mostly read high. It followed the changes among bulk Ge–Ga–Se glasses, but among like tellurides it did worse than assuming none. Other temperatures are unchecked, and many such glasses soften or crystallise below 600 K.", "at_300_k_w_per_m_k": 0.163, "along_x_y_and_z_at_300_k_w_per_m_k": [0.137, 0.157, 0.196], "by_temperature_w_per_m_k": {"100 K": 0.137, "150 K": 0.151, "200 K": 0.157, "250 K": 0.161, "300 K": 0.163, "400 K": 0.166, "500 K": 0.167, "600 K": 0.168}}, "dielectric_response": {"method": "Perturbation theory in r²SCAN+rVV10 by our DFT code, on one shifted k-point, with the ions' part from the harmonic modes at Γ. One soft mode can dominate that part in a cell.", "known_error": "These weren't checked against measurements, and defect levels in a quenched cell's gap can inflate them. In 99 chalcogenide cells the electronic constant was a median 6% above that of a method in VASP, and the static one 9%.", "electronic_dielectric_constant": 4.56, "static_dielectric_constant": 5.5, "mean_born_charges_e": {"Ge": 2.38, "S": -0.49}}, "run_times": ["r²SCAN+rVV10 relaxation, perturbation theory with a field and Allen–Feldman sums in our DFT code (100 atoms): 519 s on 16 vCPUs (AMD EPYC)."]}